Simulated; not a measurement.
{"formula": "KAg2CuCl6", "space_group": "P1", "property": "relaxed structure and formation energy", "method": {"name": "r²SCAN+U+rVV10 (U = 3 eV on Cu)", "program": "dft", "known_error": "On oxides, oxysalts and halides of mono- and divalent Cu in our tests, each left out of the fit of its elements' energies, it missed measured formation enthalpies by 0.02 eV per atom on average. Its competing phases and elements may have used any of our builds. Put on one zero, their energies agreed within 0.13 meV per atom in nine of ten, but about one magnetic run in fifty ended in another state."}, "notes": ["A learned potential took the relaxation's first steps, and DFT finished it. No distortion of lower symmetry was looked for, except any that an order of spins or orbitals brings, so the crystal may be unstable against one.", "The hull is built from a list of measured and predicted phases of these elements, in the same method. Most of those were relaxed by a learned potential and then loosely by DFT, which in a few left the potential's cell as it was.", "The energies of the metals with a U, and of O₂, F₂ and Cl₂, each have a shift that is fitted to measured formation enthalpies.", "The states at the Fermi level are averaged over about 0.1 eV.", "A label such as Ag1 counts that element's sites, in the structure's order.", "The formation energy is relative to bcc K, fcc Ag, Cu's fitted energy and Cl₂'s fitted energy.", "Our list of phases has no other structure of this formula, so none was compared.", "r²SCAN+U+rVV10 can choose the wrong magnetic order, or give one to a crystal that really has none."], "caution": "Some of these results are doubtful; see the notes after them.", "values": {"formation_energy_eV_per_atom": -0.926, "energy_above_hull_meV_per_atom": 53, "band_gap_eV": 0.0, "states_at_fermi_level_per_eV_per_atom": 0.3, "unenhanced_sommerfeld_coefficient_mJ_per_K2_per_mol_of_atoms": 0.7, "density_g_per_cm3": 3.65, "volume_Å3_per_atom": 24.13, "magnetic_order": "ferromagnetic", "kind_of_order_is_decided_in_this_method": false, "net_moment_μB_per_formula_unit": 0.95, "dimensions_of_bonding": 3, "is_polar": true, "nearest_neighbours_Å": {"Cu–Cl": 2.24, "Ag–Cl": 2.46, "K–Cl": 3.03}, "neighbours": {"K": "8 Cl at 3.03 to 3.59 Å [1 more Cl at 4.04 Å]", "Ag1 and Ag2": "6 Cl (5 at 2.46 to 2.76 and 1 at 3.10 to 3.22 Å)", "Cu": "5 Cl (4 at 2.24 to 2.35 and 1 at 2.77 Å)", "Cl1": "2 Ag at 2.49 and 2.60 Å, 1 Cu at 2.77 Å and 2 K at 3.06 and 3.59 Å", "Cl2 and Cl3": "1 Cu at 2.24 to 2.28 Å, 2 Ag (1 at 2.67 to 2.76 and 1 at 3.10 to 3.22 Å) and 1 K at 3.03 to 3.22 Å", "Cl4 and Cl5": "1 Cu at 2.33 to 2.35 Å, 2 Ag at 2.52 to 2.62 Å and 1 K at 3.05 to 3.35 Å", "Cl6": "2 Ag at 2.46 and 2.51 Å (143° apart) and 2 K at 3.33 and 3.53 Å"}, "shortest_distances_of_other_pairs_Å": {"Ag–Cu": 3.47, "K–Ag": 3.84}, "lowest_mixture_of_other_formulas": [{"formula": "Ag3Cl4", "space_group": "P-1", "share_of_atoms": 0.35, "formation_energy_eV_per_atom": -0.596, "structure_is_by_analogy": true}, {"formula": "KAgCl3", "space_group": "R-3c", "share_of_atoms": 0.25, "formation_energy_eV_per_atom": -1.256, "structure_is_from": "the Materials Project"}, {"formula": "KCuCl3", "space_group": "P2_1/c", "share_of_atoms": 0.25, "formation_energy_eV_per_atom": -1.373, "structure_is_from": "the Materials Project"}, {"formula": "CuCl2", "space_group": "C2/m", "share_of_atoms": 0.15, "formation_energy_eV_per_atom": -0.754, "structure_is_from": "the Materials Project"}], "energy_above_that_mixture_meV_per_atom": 53}, "structure": {"cell": {"a": 6.719, "b": 6.565, "c": 6.836, "alpha": 60.59, "beta": 88.47, "gamma": 69.11}, "sites": [["K", "1a", 0, 0, 0], ["Ag", "1a", 0.3087, 0.4404, 0.7781], ["Ag", "1a", 0.799, 0.4262, 0.3308], ["Cu", "1a", 0.4446, 0.0959, 0.3698], ["Cl", "1a", 0.0662, 0.4807, 0.0706], ["Cl", "1a", 0.2391, 0.9276, 0.6112], ["Cl", "1a", 0.4558, 0.8849, 0.184], ["Cl", "1a", 0.5779, 0.197, 0.6102], ["Cl", "1a", 0.6074, 0.3331, 0.0924], ["Cl", "1a", 0.9613, 0.5514, 0.5493]], "relaxed_in": "r²SCAN+U+rVV10 (U = 3 eV on Cu)", "before_relaxation": {"source": "a calculated one from the Alexandria database", "space_group": "P1", "cell": {"a": 6.786, "b": 6.802, "c": 6.953, "alpha": 63.86, "beta": 88.81, "gamma": 70.28}, "sites": [["K", "1a", 0, 0, 0], ["Ag", "1a", 0.2996, 0.4464, 0.8169], ["Ag", "1a", 0.7816, 0.4458, 0.3515], ["Cu", "1a", 0.4543, 0.083, 0.3999], ["Cl", "1a", 0.0662, 0.4781, 0.1139], ["Cl", "1a", 0.277, 0.8962, 0.6474], ["Cl", "1a", 0.4573, 0.8905, 0.2023], ["Cl", "1a", 0.555, 0.2306, 0.6158], ["Cl", "1a", 0.6119, 0.3094, 0.133], ["Cl", "1a", 0.9583, 0.5167, 0.6077]]}}, "notes_on_the_results": {"notes": ["Another state ties with parallel spins, which are shown by convention.", "Through its 6 Cl, Ag1 shares a face with 1 Cu, and corners with 6 Ag (Ag–Cl–Ag 117 to 162°) and 2 Cu. Through its 6 Cl, Ag2 shares edges with 2 Cu, and corners with 6 Ag (Ag–Cl–Ag 117 to 162°) and 1 Cu. Through its 5 Cl, Cu shares a face with 1 Ag, edges with 2 Ag, and corners with 3 Ag. That count leaves out K.", "The magnetic order is undecided, since the lowest states are too close to rank with confidence.", "Occupations of the d shells' natural orbitals, out of 1 for each spin, with U = 3 eV on Cu: Cu, majority 1.00 × 3, 0.99 × 2 and minority 1.00 × 3, 0.99, 0.47.", "The electrons with a U may settle in several states, and this is the lowest that a search found in this cell.", "Its electrons could fill whole bands, but these overlap the next by at least 0.87 eV.", "The crystal comes out as a metal with its U, which suits insulators: a U favours moments, and an order of charges or orbitals that would open a gap can be missed."]}, "run_times": {"relaxation_and_ground_state": ["The learned potential PET-MAD, first guess at the structure, which DFT may not use (10 atoms): 12 s on 4 vCPUs (AMD EPYC).", "r²SCAN+U+rVV10 single point, 30 runs (spin-polarised): from 6 s (10 atoms, 80 k-points, light settings) to 2.3 min (20 atoms, 192 k-points) on 16 vCPUs, summing to 18 min.", "r²SCAN+U+rVV10 single point, 3 runs (10 atoms, light settings): from 12 s (3×3×3 k-mesh, spin-polarised) to 27 s (80 k-points) on 4 vCPUs, summing to 53 s.", "r²SCAN+U+rVV10 search for the lowest filling of the orbitals, 2 runs (10 atoms, 12 k-points, spin-polarised, light settings): 21 s each on 4 vCPUs.", "r²SCAN+U+rVV10 relaxation (10 atoms, 180 k-points, spin-polarised, 7 steps): 1.8 min on 16 vCPUs (Intel Xeon).", "r²SCAN+U+rVV10 single point with band energies (10 atoms, 384 k-points, bands at 484 k-points, spin-polarised): 50 s on 16 vCPUs (AMD EPYC).", "Together these used 5.5 vCPU-hours."]}}